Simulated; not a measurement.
{"formula": "HgCdTe2", "space_group": "I-42d", "property": "spin–orbit splittings at the band edges", "method": {"name": "r²SCAN with spin–orbit coupling", "program": "dft", "known_error": "In our tests on 11 semiconductors with no atom heavier than tellurium, r²SCAN's split-off energies were typically 5% under the measured ones (in Carrier and Wei, arXiv:cond-mat/0403409), while its gaps are usually too narrow, and its spin splittings have had only one test against measurement (Sakano et al., arXiv:1205.3005)."}, "notes": ["The bands, and so the gap, were made self-consistent with spin–orbit coupling, with no atom moved.", "The remaining notes are on the crystal's structure and ground state.", "The ground state's two gaps alone don't show whether spin–orbit coupling has inverted the bands.", "With spin–orbit coupling a gap in r²SCAN+rVV10 is usually too narrow, unless the bands are inverted, so it needn't be nearer the real one than the gap without."], "caution": "Some of these results are doubtful; see the notes after them.", "values": {"r²SCAN_gap_without_the_coupling_eV": 0.38, "r²SCAN_gap_with_the_coupling_eV": 0.12, "valence_top_at": "Γ", "conduction_bottom_at": "Γ", "valence_spin_splitting_meV": 4, "conduction_spin_splitting_meV": 0, "conduction_spin_splitting_coefficient_α_eV_Å": 0.3}, "structure": {"cell": {"a": 6.517, "c": 13.057}, "sites": [["Hg", "4a", 0, 0, 0], ["Cd", "4b", 0, 0, 0.5], ["Te", "8d", 0.251, 0.25, 0.125]], "relaxed_in": "r²SCAN+rVV10", "starting_structure": "a calculated one from the Open Quantum Materials Database"}, "ground_state": {"method": "r²SCAN+rVV10", "program": "dft", "energy_above_hull_meV_per_atom": 5, "magnetic_order": "none"}, "notes_on_the_results": {"notes": ["In so narrow a gap the coupling may have inverted the bands, which this calculation doesn't check.", "r²SCAN's gap with the coupling, 0.12 eV, is well under HSE06's with spin–orbit coupling, 0.45, which can make the spin splittings many times too large.", "Without the coupling, the valence edge at Γ has three levels within 1.0 meV. With it, the second pair of levels there lies under 1 meV lower than the first, and the third 790 meV lower. The closest fit to one threefold level has a split-off energy of 790 meV. That doesn't count as a value, since the coupling may have carried them past the other edge.", "Without the coupling, the conduction edge isn't a threefold level that lies clear of the other bands, so it gets no split-off energy.", "Spins at the valence edge: the band's two branches lie 4.0 meV apart. The edge lies 0.017 Å⁻¹ from Γ, where time reversal makes them meet, and under 1 meV higher than the band there. At Γ the level is fourfold, or nearly, so no one linear coefficient describes it. In the directions that were tried, a step of 0.004 Å⁻¹ parts the two levels nearest the gap as an α of up to 0.10 eV Å would, which doesn't count.", "Spins at the conduction edge: the band's two branches lie within 1 meV of each other. Near Γ they part by 2αk, with a linear coefficient α of 0.30 eV Å across [0 0 1] and next to nothing along it. The spins turn the opposite way to k as k goes round the point, in Dresselhaus's pattern. Their component along any one axis makes up at most 50% of their squared length, with each direction of k weighted by its splitting squared. By the same measure, Rashba's pattern makes up 0%.", "The remaining notes are on the crystal's structure and ground state.", "In r²SCAN+rVV10, a gap as narrow as this crystal's is often half the real one, or less."]}, "run_times": {"this_property": ["r²SCAN single point, 2 runs (8 atoms): 7 s (32 k-points) and 12 s (147 k-points) on 4 vCPUs (AMD EPYC).", "r²SCAN single point with band energies, 3 runs (8 atoms, 75 k-points): from 9 s (bands at 3 k-points) to 23 s (bands at 61 k-points) on 4 vCPUs (AMD EPYC), summing to 42 s.", "r²SCAN+SOC single point with band energies (8 atoms, 75 k-points, with a search for the band edges over many further k-points): 50 s on 16 vCPUs (AMD EPYC).", "Together these used 17 vCPU-minutes."]}}